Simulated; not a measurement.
{"formula": "YbMgAu", "space_group": "Pnma", "property": "Mössbauer parameters", "of": {"nucleus": "197Au"}, "method": {"name": "r²SCAN", "program": "dft", "known_error": "Those of linear gold(I) were 11 to 38% too small, and those of square-planar gold(III) up to 1.9 mm/s off, most of all where the measured one is near zero."}, "notes": ["Spin–orbit coupling is left out, which can move the gradients at and beside Yb and Au. In our tests it moved some heavy elements' by next to nothing, and Bi's in Bi₂Se₃ by over half.", "Where the asymmetry is near 1, the signs and Vzz's axis say little.", "The line was fitted to shifts from −1.47 to +2.45 mm/s, so one outside that range may be further off.", "The remaining notes are on the crystal's structure and ground state.", "r²SCAN binds trivalent Yb too weakly, by about 0.6 eV for each Yb atom beyond its usual error, and divalent YbCl₂ by 0.4, in our tests against measurement. It also puts Yb's filled 4f levels too high, which narrows the gap of a compound of divalent Yb or closes it."], "caution": "The crystal's structure or ground state is in some doubt; see the notes after the results.", "structure": {"cell": {"a": 7.271, "b": 4.344, "c": 8.634}, "sites": [["Yb", "4c", 0.0379, 0.25, 0.1744], ["Mg", "4c", 0.1369, 0.25, 0.5597], ["Au", "4c", 0.2591, 0.25, 0.8713]], "relaxed_in": "r²SCAN", "starting_structure": "a measured one from the Crystallography Open Database"}, "values": {"sites": {"Au": {"isomer_shift_mm_per_s": null, "quadrupole_splitting_mm_per_s": 1.74, "Vzz_1e21_V_per_m2": 14.5, "asymmetry": 0.9, "Vzz_axis": "at 42° to its shortest bond (to Mg)"}}}, "ground_state": {"method": "r²SCAN", "program": "dft", "energy_above_hull_meV_per_atom": 0, "magnetic_order": "none"}, "notes_on_the_results": {"notes": ["The parameters are for atoms at rest. Velocities are for the γ ray of 77.3 keV. The splitting has the sign of eQVzz, for the ground level's tabulated quadrupole moment Q of +547 mb (Stone, IAEA, INDC(NDS)-0833, 2021).", "At Au the isomer shift comes out as +6.67 mm/s.", "By Löwdin's projections in the DFT code, Au's d orbitals hold 9.68 electrons, and dxy + dx²−y² − (dxz + dyz)/2 − dz² is +0.01, with z along the axis of Vzz. These counts move charge from anions to cations, so they compare only between sites with like neighbours, and to about 0.03 electron. A positive imbalance makes Vzz more positive, but uneven p orbitals, which aren't counted, often outweigh it.", "The isomer shift is against a source in Pt, from the density at the nucleus by a straight line that is fitted to the measured shifts of 12 sites. It misses those by nearly a fifth of their range, so the shift isn't given as a value.", "The remaining notes are on the crystal's structure and ground state.", "Learned potentials relaxed some other structures of this formula and put them higher, and DFT didn't calculate them, so one may still be lower.", "Spin–orbit coupling takes the ground state's density of states at the Fermi level from 0.74 to 1.41 per eV per atom. So large a change may come from a sharp peak, and is then unreliable."]}, "run_times": {"this_property": ["r²SCAN single point with electric field gradients (12 atoms, 720 k-points): 94 s on 4 vCPUs (Intel Xeon).", "r²SCAN single point with electric field gradients on a coarser k-mesh as a check (12 atoms, 320 k-points): 49 s on 4 vCPUs (Intel Xeon).", "r²SCAN single point (12 atoms, 320 k-points): 26 s on 16 vCPUs (AMD EPYC).", "Together these used 16 vCPU-minutes."]}}